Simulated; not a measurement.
{"formula": "Au3SnP7", "space_group": "P2_1/m", "property": "point defect", "of": {"defect": "Se on P's site", "site": ["P", "4f", 0.2812, 0.0917, 0.195]}, "method": {"name": "DD-RSH-CAM supercell at one k-point, with the atoms held where r²SCAN left them after a search in PBEsol, and corrected for its size", "program": "VASP 6.6.1, with our DFT code for the band gap and the permittivities, and pydefect 0.10.1 for the correction", "known_error": "Seventeen donors' levels were 0.19 eV from measured ones on average, but the six deeper than 0.1 eV were 0.4 off and the worst 1.7."}, "notes": ["Only the nearest neighbours are listed, so longer bonds may be left out.", "A shallow level's depth isn't the hybrid's own, since the model takes its mass and permittivity from the study in r²SCAN."], "caution": "Some of these results are doubtful; see the notes after them.", "structure": {"cell": {"a": 6.331, "b": 11.06, "c": 6.449, "beta": 108.72}, "sites": [["Au", "2e", 0.0715, 0.25, 0.3157], ["Au", "4f", 0.3146, 0.6, 0.6881], ["Sn", "2e", 0.69, 0.25, 0.9585], ["P", "2e", 0.2635, 0.25, 0.7146], ["P", "4f", 0.1653, 0.0788, 0.8337], ["P", "4f", 0.2004, 0.5882, 0.2908], ["P", "4f", 0.2812, 0.0917, 0.195]], "relaxed_in": "r²SCAN", "starting_structure": "a calculated one from the Materials Project"}, "values": {"host_band_gap_eV": 0.39, "stable_charges": [1, 0], "transition_levels": [{"charges": "+1/0", "above_valence_band_eV": 0.38, "below_conduction_band_eV": 0.01, "kind": "shallow donor"}]}, "ground_state": {"method": "r²SCAN", "program": "our DFT code", "energy_above_hull_meV_per_atom": 0, "magnetic_order": "none"}, "notes_on_the_results": {"notes": ["Those differ slightly, which adds to the error of any difference between the runs, and can by itself fail a check.", "Charges from +1 to −1 were calculated, in a supercell of 66 atoms whose images lie 10.4 Å apart. There, at one mean-value k-point, away from Γ, VASP relaxed 14 defect structures with PBEsol, and then, with r²SCAN, the best at each charge that the defect held. A relaxation stops, often at its first step in the second functional, once it is predicted to gain under 4 meV more in the first or 8 meV in the second, and that gain is counted. One that runs out of steps may have up to 50 meV left. The size correction (after Kumagai and Oba) uses a static permittivity of 16.7 to 19.2 by axis, from our DFT code's perturbation theory with r²SCAN. That functional gives this crystal a direct gap of only 0.41 eV, so the permittivity is a rough one, from a coarse k-mesh that avoids the points of high symmetry. Of three sites it is on the one that is lowest at a charge of +1, by 0.04 and 0.30 eV in PBEsol. Its other charges were started only there, and on another site its levels may differ. Of the four sites that P has, only three were calculated.", "VASP then ran DD-RSH-CAM on two of the defect's structures and on the perfect cell, with the atoms held. Those are the states that were stable in r²SCAN or might become so, and the hybrid hasn't tested any other charge. The valence-band top is the perfect cell's highest level, moved by r²SCAN's step from its k-point to the true top, and the gap of 0.4 eV is DD-RSH-CAM's by our DFT code. These values leave out spin–orbit coupling, which widens the ground state's gap by 0.02 eV. DD-RSH-CAM's share of exact exchange falls from 100% at short range to 5% at long range, which is the inverse of the crystal's electronic permittivity, and is half way between at 0.4 Å. Where a band edge is made of d levels whose shell isn't full, DD-RSH-CAM's gap can be far too wide: by 1 to 3 eV in the monoxides from MnO to NiO (Liu et al., 2020, J. Phys.: Condens. Matter 32, 015502). In our tests it is 0.7 eV too wide in TiO₂, whose shell is empty, and in LiCoO₂, whose cobalt has no moment, it is 6.5 eV where HSE06 gives 4.2.", "As the Fermi level rises through the gap, the defect's charge goes from +1 to 0. (+1/0) is shallow: no deeper state of its electron was found, and a hydrogen-like model with a calculated band mass of 0.27 free-electron masses binds it by roughly 0.012 eV. No negative state was found to be stable in the gap.", "Counting from the valence-band top, the study from r²SCAN's energies, in HSE06's gap of 0.5 eV, has (+1/0) shallow, about 0.012 eV from the conduction-band bottom by a hydrogen-like model.", "At a charge of +1, it has 2 P at 2.29 to 2.34 Å and 2 Au at 2.69 Å, where P had 2 P at 2.20 Å and 2 Au at 2.43 to 2.47 Å.", "In DD-RSH-CAM some of the charge is in a band at a charge of 0, so that state is left out.", "These further numbers aren't settled. A state at a charge of 0 isn't counted, since some of the charge is in a band. If it is counted, then by DD-RSH-CAM's own states, at +1 and 0, (+1/0) lies 0.22 eV inside the conduction band. The energy of so spread an electron depends on the cell. At its one k-point, the perfect crystal's lowest empty level lies 0.47 eV above the conduction-band bottom, and the electron gains up to 0.09 eV by exchange with itself.", "The remaining notes are on the crystal's structure and ground state.", "In r²SCAN, a gap as narrow as this crystal's is often half the real one, or less."]}, "run_times": {"this_property": ["Our DFT code, r²SCAN DFPT permittivity and Born charges with their ground state (22 atoms, 108 k-points, further k-points of its own for the field's response): 4.4 min on 16 vCPUs (AMD EPYC).", "Our DFT code, RPA@r²SCAN dielectric matrix at one q-point with its ground state (22 atoms, 3 k-points, 1,784 empty bands, 150 eV screening cutoff): 61 s on 16 vCPUs (AMD EPYC).", "Our DFT code, DD-RSH-CAM single point (22 atoms, 40 k-points): 2.5 min on 32 vCPUs (AMD EPYC).", "Our DFT code, DD-RSH-CAM's screened stand-in single point with band energies, 3 runs (22 atoms, 40 k-points): from 2.8 min (bands at 9 k-points) to 3.2 min (bands at 4 k-points) on 32 vCPUs (AMD EPYC), summing to 9.1 min.", "Our DFT code, r²SCAN single point (22 atoms, 24 k-points): 18 s on 4 vCPUs (AMD EPYC).", "Our DFT code, HSE06 single point with band energies, 3 runs (22 atoms, 40 k-points): from 3.0 min (bands at 4 k-points) to 4.3 min (bands at 10 k-points) on 32 vCPUs (AMD EPYC), summing to 12 min.", "Our DFT code, r²SCAN single point with band energies (22 atoms, 48 k-points, bands at 4 k-points): 10 s on 16 vCPUs (AMD EPYC).", "Our DFT code, r²SCAN DFPT permittivity and Born charges with their ground state (22 atoms, 18 k-points): 3.5 min on 16 vCPUs (AMD EPYC).", "Our DFT code, r²SCAN DFPT Γ-point phonons with their ground state (22 atoms, 18 k-points): 26 min on 16 vCPUs (AMD EPYC).", "pydefect, finite-size charge corrections, 14 runs: 2 s each on 4 vCPUs, summing to 28 s.", "Its runs, timed or not, include those on the perfect crystal, and the semilocal search for the defect's structures."]}}